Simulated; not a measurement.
{"formula": "ScGa3", "space_group": "R-3m", "property": "electric field gradients and quadrupole couplings", "method": {"name": "r²SCAN", "program": "dft", "known_error": "In our tests on 74 crystals, 83 quadrupole couplings of various elements lay typically 10% from the measured ones, and within 25% four times in five, though small ones can be far off."}, "notes": ["The gradients are for atoms at rest. Vzz is the tensor's principal value of largest size. A coupling is the size of eQVzz/h, for the isotope's tabulated quadrupole moment Q (Stone, IAEA, INDC(NDS)-0833, 2021). A site's number counts its element's sites in the structure's order."], "caution": "Some of these results are doubtful; see the notes after them.", "values": {"sites": {"Sc1": {"Vzz_1e21_V_per_m2": 0.79, "asymmetry": 0.0, "isotope": "45Sc", "quadrupole_coupling_size_MHz": 4.22, "highest_NQR_line_MHz": 0.905}, "Sc2": {"Vzz_1e21_V_per_m2": -0.49, "asymmetry": 0.0, "isotope": "45Sc", "quadrupole_coupling_size_MHz": 2.58, "highest_NQR_line_MHz": 0.554}, "Ga1": {"Vzz_1e21_V_per_m2": 5.74, "asymmetry": 0.4, "Vzz_axis": "at 44° to its shortest bond (to Ga)", "isotope": "69Ga", "quadrupole_coupling_size_MHz": 23.7, "highest_NQR_line_MHz": 12.2}, "Ga2": {"Vzz_1e21_V_per_m2": -1.53, "asymmetry": 0.1, "Vzz_axis": "at right angles to c (towards a neighbouring Sc)", "isotope": "69Ga", "quadrupole_coupling_size_MHz": 6.34, "highest_NQR_line_MHz": 3.17}}}, "structure": {"cell": {"a": 5.882, "c": 20.402}, "sites": [["Sc", "3a", 0, 0, 0], ["Sc", "6c", 0, 0, 0.2203], ["Ga", "9e", 0.5, 0, 0], ["Ga", "18h", 0.1542, 0.8458, 0.5561]], "relaxed_in": "r²SCAN", "starting_structure": "a guess, made by putting other elements into a known structure and scaling its cell"}, "ground_state": {"method": "r²SCAN", "program": "dft", "energy_above_hull_meV_per_atom": 26, "magnetic_order": "none"}, "notes_on_the_results": {"notes": ["By Löwdin's projections, Ga1's p orbital along the axis of Vzz holds 0.60 electrons, and the two across it 0.77 each on average; Ga2's p orbital along the axis of Vzz holds 0.75 electrons, and the two across it 0.70 each on average. These counts move charge from anions to cations, so they compare only between sites with like neighbours, and to about 0.03 electron. In our tests an imbalance of under 0.2 electron followed the gradient poorly.", "At Sc1 and Sc2, a coarser mesh of k-points may change the gradient by up to a quarter, or by 0.04 × 10²¹ V/m² where it is small.", "The remaining notes are on the crystal's structure and ground state.", "The crystal lies 26 meV per atom above another structure of this formula, a measured one (COD 1523115) in space group Pm-3m."]}, "run_times": {"this_property": ["r²SCAN single point with electric field gradients (12 atoms, 11×11×11 k-mesh): 38 s on 16 vCPUs (Intel Xeon).", "r²SCAN single point with electric field gradients (12 atoms, 500 k-points): 36 s on 4 vCPUs (Intel Xeon).", "r²SCAN single point (12 atoms, 500 k-points): 56 s on 4 vCPUs (Intel Xeon).", "Together these used 16 vCPU-minutes."]}}